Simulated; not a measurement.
{"formula": "YFeO3", "space_group": "Pnma", "property": "phonon spectrum", "method": {"name": "harmonic phonons by finite displacements in r²SCAN+U", "program": "The DFT code for the forces and phonopy 4.13 for the interpolation, with our own scripts for the force constants and sums", "known_error": "In our tests of r²SCAN on magnetic insulators, mostly with a U, the highest optical frequency at Γ, without any longitudinal shift, was typically 1% from the measured one and at worst 35% (17 crystals), and the entropy, which lacks the spins' part, up to 22% too low (4)."}, "notes": ["The force constants are from frozen waves at 8 distinct wavevectors, on a superlattice that is at least 10 Å across.", "The LO–TO splitting is from Born charges and ε∞ found by perturbation theory with PBEsol+U, on the crystal as relaxed in PBEsol+U, with a U of 3.5 eV on Fe, so the longitudinal modes and the highest frequency are less sure than the rest.", "The sums over the modes are given whether or not the crystal survives to each temperature, and leave out anharmonicity, thermal expansion and the spins' part.", "An instability between the calculated wavevectors could be missed, as could a weak one to a uniform strain.", "The Debye temperature is that of a Debye spectrum with the same mean frequency, and can lie far from the usual one, which rests on the sound waves.", "The dispersion's lines are in the reciprocal axes of the conventional cell, and run from Γ up to the wave that doubles the primitive cell. A point with * is interpolated, which is least sure for the lowest branches, and can make a real mode imaginary. At ζ = 0 the longitudinal modes have their shift for that direction.", "Wavevectors q are in the reciprocal axes of the conventional cell.", "The remaining notes are on the crystal's structure and ground state.", "In our tests on oxides, the gap in r²SCAN with a U missed measured ones by 0.5 eV on average, and was about as often too wide as too narrow.", "r²SCAN+U can choose the wrong magnetic order, or give one to a crystal that really has none."], "structure": {"cell": {"a": 5.602, "b": 7.628, "c": 5.286}, "sites": [["Y", "4c", 0.0687, 0.25, 0.4811], ["Fe", "4a", 0, 0, 0], ["O", "4c", 0.459, 0.25, 0.6128], ["O", "8d", 0.1958, 0.558, 0.6929]], "relaxed_in": "r²SCAN+U (U = 2.5 eV on Fe)", "starting_structure": "a measured one from the Crystallography Open Database"}, "values": {"has_imaginary_modes": false, "highest_frequency_cm-1": 651, "optical_frequencies_at_gamma_cm-1": [98, 127, 141, 146, 150, 158, 162, 171, 174, 174, 175, 197, 205, 214, 217, 241, 241, 258, 262, 267, 273, 290, 308, 310, 313, 314, 318, 323, 337, 340, 353, 354, 358, 359, 361, 367, 408, 418, 423, 425, 426, 433, 467, 485, 490, 492, 493, 510, 524, 524, 528, 539, 541, 553, 609, 626, 650], "frequencies_at_zone_boundary_cm-1": {"q = (0, 1/2, 0)": [80, 80, 93, 93, 118, 118, 145, 145, 156, 156, 170, 170, 184, 184, 198, 198, 234, 234, 236, 236, 259, 259, 260, 260, 305, 305, 316, 316, 320, 320, 333, 333, 340, 340, 348, 348, 390, 390, 393, 393, 419, 419, 454, 454, 455, 455, 479, 479, 513, 513, 520, 520, 524, 524, 538, 538, 627, 627, 644, 644], "q = (1/2, 0, 1/2)": [89, 89, 93, 93, 130, 130, 136, 136, 139, 139, 167, 167, 197, 197, 202, 202, 208, 208, 254, 254, 257, 257, 258, 258, 262, 262, 308, 308, 334, 334, 337, 337, 344, 344, 393, 393, 396, 396, 412, 412, 422, 422, 427, 427, 428, 428, 473, 473, 516, 516, 530, 530, 532, 532, 561, 561, 615, 615, 629, 629], "q = (1/2, 1/2, 0)": [92, 92, 92, 92, 124, 124, 124, 124, 156, 156, 156, 156, 221, 221, 221, 221, 244, 244, 244, 244, 261, 261, 261, 261, 283, 283, 283, 283, 327, 327, 327, 327, 348, 348, 348, 348, 398, 398, 398, 398, 431, 431, 431, 431, 483, 483, 483, 483, 492, 492, 492, 492, 539, 539, 539, 539, 647, 647, 647, 647], "q = (1/2, 0, 0)": [96, 96, 103, 103, 127, 127, 138, 138, 159, 159, 164, 164, 169, 169, 226, 226, 231, 231, 246, 246, 250, 250, 259, 259, 288, 288, 298, 298, 327, 327, 332, 332, 348, 348, 362, 362, 372, 372, 411, 411, 431, 431, 444, 444, 459, 459, 468, 468, 508, 508, 521, 521, 533, 533, 548, 548, 639, 639, 639, 639], "q = (0, 0, 1/2)": [101, 101, 102, 102, 109, 109, 124, 124, 146, 146, 174, 174, 187, 187, 214, 214, 233, 233, 239, 239, 249, 249, 276, 276, 289, 289, 300, 300, 314, 314, 338, 338, 352, 352, 370, 370, 373, 373, 409, 409, 415, 415, 437, 437, 446, 446, 457, 457, 487, 487, 523, 523, 543, 543, 564, 564, 638, 638, 645, 645], "q = (0, 1/2, 1/2)": [103, 103, 106, 106, 124, 124, 127, 127, 131, 131, 149, 149, 212, 212, 224, 224, 233, 233, 242, 242, 254, 254, 261, 261, 282, 282, 306, 306, 311, 311, 332, 332, 344, 344, 365, 365, 395, 395, 408, 408, 411, 411, 422, 422, 456, 456, 477, 477, 487, 487, 494, 494, 539, 539, 569, 569, 644, 644, 649, 649], "q = (1/2, 1/2, 1/2)": [106, 106, 106, 106, 119, 119, 119, 119, 157, 157, 157, 157, 194, 194, 194, 194, 239, 239, 239, 239, 252, 252, 252, 252, 297, 297, 297, 297, 329, 329, 329, 329, 370, 370, 370, 370, 397, 397, 397, 397, 419, 419, 419, 419, 465, 465, 465, 465, 510, 510, 510, 510, 546, 546, 546, 546, 632, 632, 632, 632]}, "dispersion_cm-1": {"(ζ, 0, 0)": {"ζ = 0": [0, 0, 0, 98, 127, 141, 146, 150, 158, 162, 171, 174, 174, 175, 197, 205, 214, 217, 241, 258, 260, 262, 267, 273, 290, 309, 310, 313, 314, 323, 337, 340, 353, 354, 358, 359, 361, 367, 406, 408, 418, 423, 425, 426, 467, 485, 490, 492, 493, 501, 510, 524, 528, 539, 541, 553, 609, 626, 630, 650], "ζ = 1/4*": [55, 65, 103, 104, 119, 136, 141, 144, 149, 153, 169, 170, 172, 188, 201, 208, 214, 216, 244, 254, 260, 262, 273, 278, 280, 291, 305, 309, 315, 332, 339, 339, 342, 355, 360, 361, 367, 373, 390, 416, 426, 428, 431, 439, 456, 470, 482, 487, 491, 517, 519, 522, 526, 538, 543, 550, 619, 633, 634, 649], "ζ = 1/2": [96, 96, 103, 103, 127, 127, 138, 138, 159, 159, 164, 164, 169, 169, 226, 226, 231, 231, 246, 246, 250, 250, 259, 259, 288, 288, 298, 298, 327, 327, 332, 332, 348, 348, 362, 362, 372, 372, 411, 411, 431, 431, 444, 444, 459, 459, 468, 468, 508, 508, 521, 521, 533, 533, 548, 548, 639, 639, 639, 639]}, "(0, ζ, 0)": {"ζ = 0": [0, 0, 0, 98, 127, 141, 146, 150, 158, 170, 171, 174, 175, 197, 198, 205, 214, 217, 241, 241, 258, 262, 273, 290, 294, 308, 310, 313, 318, 318, 323, 337, 340, 354, 358, 359, 361, 367, 408, 418, 423, 425, 426, 433, 467, 473, 485, 490, 492, 496, 510, 524, 524, 539, 541, 553, 609, 619, 626, 650], "ζ = 1/4*": [43, 49, 74, 100, 123, 130, 139, 146, 157, 158, 173, 176, 183, 192, 198, 212, 216, 217, 239, 246, 252, 260, 267, 280, 299, 307, 307, 315, 320, 323, 328, 332, 338, 345, 352, 361, 371, 373, 403, 412, 420, 422, 432, 441, 469, 471, 477, 487, 500, 505, 515, 521, 522, 533, 539, 549, 618, 624, 633, 649], "ζ = 1/2": [80, 80, 93, 93, 118, 118, 145, 145, 156, 156, 170, 170, 184, 184, 198, 198, 234, 234, 236, 236, 259, 259, 260, 260, 305, 305, 316, 316, 320, 320, 333, 333, 340, 340, 348, 348, 390, 390, 393, 393, 419, 419, 454, 454, 455, 455, 479, 479, 513, 513, 520, 520, 524, 524, 538, 538, 627, 627, 644, 644]}, "(0, 0, ζ)": {"ζ = 0": [0, 0, 0, 98, 127, 141, 146, 150, 158, 162, 171, 174, 174, 175, 205, 212, 214, 217, 241, 241, 262, 267, 273, 281, 308, 310, 313, 314, 318, 323, 325, 337, 346, 353, 354, 358, 359, 361, 384, 418, 423, 425, 426, 433, 467, 485, 490, 492, 493, 504, 524, 524, 528, 529, 539, 541, 609, 626, 626, 650], "ζ = 1/4*": [56, 58, 110, 112, 116, 131, 133, 139, 141, 149, 160, 170, 181, 185, 205, 206, 221, 231, 233, 250, 251, 266, 285, 287, 297, 297, 303, 306, 309, 326, 330, 331, 345, 359, 364, 366, 366, 375, 377, 414, 421, 427, 427, 432, 451, 464, 472, 474, 483, 517, 518, 527, 529, 542, 543, 560, 626, 631, 632, 651], "ζ = 1/2": [101, 101, 102, 102, 109, 109, 124, 124, 146, 146, 174, 174, 187, 187, 214, 214, 233, 233, 239, 239, 249, 249, 276, 276, 289, 289, 300, 300, 314, 314, 338, 338, 352, 352, 370, 370, 373, 373, 409, 409, 415, 415, 437, 437, 446, 446, 457, 457, 487, 487, 523, 523, 543, 543, 564, 564, 638, 638, 645, 645]}}, "density_of_states": {"bin_width_cm-1": 40, "percent_of_modes": [0, 1, 7, 9, 6, 7, 9, 7, 10, 7, 8, 7, 7, 7, 1, 4, 2]}, "mean_frequency_cm-1": 335, "mean_frequency_by_element_cm-1": {"Y": 179, "Fe": 258, "O": 413}, "debye_temperature_of_the_mean_frequency_K": 643, "widest_gap_cm-1": 40, "branch_groups": [{"branches": 56, "range_cm-1": [0, 569], "kinetic_energy_percent": {"O": 58, "Y": 21, "Fe": 21}}, {"branches": 4, "range_cm-1": [609, 651], "kinetic_energy_percent": {"O": 94}}], "zero_point_energy_meV_per_atom": 62.4, "vibrational_free_energy_meV_per_atom": {"50 K": 62, "100 K": 61, "200 K": 53, "298 K": 37, "600 K": -49, "1000 K": -219}, "vibrational_entropy_J_per_K_mol_atoms": {"50 K": 0.9, "100 K": 4.0, "200 K": 12.0, "298 K": 19.1, "600 K": 34.4, "1000 K": 46.7}, "isochoric_heat_capacity_J_per_K_mol_atoms": {"50 K": 2.3, "100 K": 7.5, "200 K": 15.7, "298 K": 19.7, "600 K": 23.4, "1000 K": 24.4}, "isochoric_specific_heat_at_298_K_J_per_g_K": 0.512, "mean_on_site_force_constant_N_per_m": {"Y": 214, "Fe": 254, "O": 178}, "rms_displacement_along_one_axis_at_298_K_Å": {"Y": 0.069, "Fe": 0.062, "O": 0.075}, "rms_displacement_along_one_axis_at_0_K_Å": {"Y": 0.036, "Fe": 0.038, "O": 0.055}, "rms_displacement_by_axis_at_298_K_Å": {"Y": {"a": 0.063, "b": 0.073, "c": 0.07}, "Fe": {"a": 0.063, "b": 0.061, "c": 0.063}, "O": {"a": 0.073, "b": 0.078, "c": 0.075}}}, "ground_state": {"method": "r²SCAN+U", "program": "dft", "energy_above_hull_meV_per_atom": 0, "magnetic_order": "antiferromagnetic"}, "notes_on_the_results": {"notes": ["The optical frequencies at Γ are without the shift of the longitudinal modes, which takes none above the highest.", "The zone's boundary is listed only where a wave doubles the cell. The softest mode there has 52% of its kinetic energy on Y, 26% on Fe and 22% on O, and moves the atoms mostly along c.", "The forces are those of its calculated antiferromagnetic order at 0 K."]}, "run_times": {"this_property": ["r²SCAN+U single point, 81 runs (spin-polarised): from 13 s (20 atoms, 64 k-points) to 61 s (40 atoms, 32 k-points) on 16 vCPUs (AMD EPYC), summing to 48 min.", "PBEsol+U single point (20 atoms, 36 k-points, spin-polarised): 11 s on 4 vCPUs (AMD EPYC).", "PBEsol+U single point (20 atoms, 180 k-points, spin-polarised): 10 s on 16 vCPUs (AMD EPYC).", "PBEsol+U relaxation (20 atoms, 36 k-points, spin-polarised, 6 steps): 14 s on 16 vCPUs (Intel Xeon).", "PBEsol+U single point with band energies, 2 runs (20 atoms, 180 k-points, spin-polarised): 10 s (bands at 5 k-points) and 18 s (bands at 102 k-points) on 16 vCPUs (AMD EPYC).", "PBEsol+U DFPT permittivity and Born charges with their ground state (20 atoms, 72 k-points, 288-point k-mesh for the field's response in a reduced basis, spin-polarised): 6.8 min on 16 vCPUs (AMD EPYC).", "phonopy, phonon spectrum and thermal properties from given force constants (20 atoms): 4 s on 4 vCPUs (AMD EPYC).", "phonopy, phonon density of states from given force constants (20 atoms): 2 s on 4 vCPUs (AMD EPYC).", "phonopy, phonon dispersion from given force constants (20 atoms): 2 s on 4 vCPUs (AMD EPYC).", "Together these used 15 vCPU-hours."]}}